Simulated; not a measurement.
{"formula": "Sc12Ni6Al", "space_group": "Im-3", "property": "relaxed structure and formation energy", "method": {"name": "r²SCAN", "program": "dft", "known_error": "On alloys and other crystals with few anions or none in our tests, it missed measured formation enthalpies by 0.05 eV per atom and volumes by 1.5% on average. Its competing phases and elements may have used any of our builds. Put on one zero, their energies agreed within 0.13 meV per atom in nine of ten, but about one magnetic run in fifty ended in another state."}, "notes": ["A learned potential took the relaxation's first steps, and DFT finished it. No distortion of lower symmetry was looked for, except any that an order of spins or orbitals brings, so the crystal may be unstable against one.", "The hull is built from a list of measured and predicted phases of these elements, in the same method. Most of those were relaxed by a learned potential and then loosely by DFT, which in a few left the potential's cell as it was.", "In our tests the cohesive energies of 22 transition metals missed by 0.4 eV per atom on average, and a compound carries its elements' errors in proportion.", "The states at the Fermi level are averaged over about 0.1 eV.", "The formation energy is relative to hcp Sc (ferromagnetic in r²SCAN, unlike the real metal; the moments lower that metal by about 40 meV per Sc atom), ferromagnetic fcc Ni and fcc Al.", "Our list of phases has no other structure of this formula, so none was compared."], "caution": "Some of these results are doubtful; see the notes after them.", "structure": {"cell": {"a": 8.983}, "sites": [["Sc", "24g", 0, 0.1885, 0.2964], ["Ni", "12e", 0.1295, 0, 0.5], ["Al", "2a", 0, 0, 0]], "relaxed_in": "r²SCAN", "before_relaxation": {"source": "a calculated one from the Alexandria database", "space_group": "Im-3", "cell": {"a": 9.013}, "sites": [["Sc", "24g", 0, 0.1872, 0.2952], ["Ni", "12e", 0.1315, 0, 0.5], ["Al", "2a", 0, 0, 0]]}}, "values": {"formation_energy_eV_per_atom": -0.356, "energy_above_hull_meV_per_atom": 22, "cohesive_energy_eV_per_atom": 4.56, "band_gap_eV": 0.0, "states_at_fermi_level_per_eV_per_atom": 0.91, "unenhanced_sommerfeld_coefficient_mJ_per_K2_per_mol_of_atoms": 2.13, "density_g_per_cm3": 4.21, "volume_Å3_per_atom": 19.07, "magnetic_order": "ferromagnetic", "kind_of_order_is_decided_in_this_method": false, "net_moment_μB_per_formula_unit": 2.21, "dimensions_of_bonding": 3, "is_polar": false, "nearest_neighbours_Å": {"Ni–Ni": 2.33, "Sc–Ni": 2.45, "Sc–Al": 3.16}, "neighbours": {"Sc": "4 Ni (1 at 2.45, 2 at 2.75 and 1 at 3.17 Å), 1 Al at 3.16 Å and 9 Sc (4 at 3.30, 4 at 3.35 and 1 at 3.39 Å)", "Ni": "1 Ni at 2.33 Å and 8 Sc (2 at 2.45, 4 at 2.75 and 2 at 3.17 Å)", "Al": "12 Sc at 3.16 Å [icosahedron]"}, "lowest_mixture_of_other_formulas": [{"formula": "Sc6Ni2Al", "space_group": "Immm", "share_of_atoms": 0.474, "formation_energy_eV_per_atom": -0.366, "structure_is_from": "Alexandria"}, {"formula": "Sc2Ni", "space_group": "Pnma", "share_of_atoms": 0.316, "formation_energy_eV_per_atom": -0.337, "structure_is_by_analogy": true}, {"formula": "ScNi", "space_group": "Pm-3m", "share_of_atoms": 0.21, "formation_energy_eV_per_atom": -0.466, "structure_is_from": "the Materials Project"}], "energy_above_that_mixture_meV_per_atom": 22}, "notes_on_the_results": {"notes": ["The relaxed crystal is itself among the listed phases, one from Alexandria.", "The magnetic order is undecided, since the lowest states are too close to rank with confidence. DFT often gives a metal weak moments that the real one lacks, so this one's may not be real."]}, "run_times": {"relaxation_and_ground_state": ["The learned potential PET-OMat, first guess at the structure, which DFT may not use (19 atoms): 12 s on 4 vCPUs (AMD EPYC).", "r²SCAN single point, 6 runs (19 atoms): from 9 s (5×5×5 k-mesh, light settings) to 22 s (256 k-points) on 4 vCPUs (AMD EPYC), summing to 1.9 min.", "r²SCAN single point, 6 runs (spin-polarised): from 14 s (38 atoms, 54 k-points, light settings) to 1.7 min (19 atoms, 5×5×5 k-mesh, light settings) on 16 vCPUs (AMD EPYC), summing to 3.6 min.", "r²SCAN relaxation (19 atoms, 5×5×5 k-mesh, spin-polarised, 5 steps): 25 s on 16 vCPUs (AMD EPYC).", "r²SCAN single point with band energies (19 atoms, 256 k-points, bands at 59 k-points, spin-polarised): 46 s on 16 vCPUs (AMD EPYC).", "Together these used 84 vCPU-minutes."]}}